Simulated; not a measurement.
{"series": "SiHCl3* → SiCl3* + H* on MnP-type RhSi(011)", "what_changes": "the layer that covers the face", "about": "These values are gathered from the members' own records, and the series may have further members that aren't given here. A pair of members is compared in the methods that have both. The methods disagree on it if two put it in opposite orders, each by more than any stated margin, and it's otherwise too close to tell if one is within that margin. Signs are counted likewise. A percentage is null where the mean size is within the margin. Agreement between methods doesn't show that they're right.", "quantities": [{"quantity": "the top above the free molecule, in eV", "methods_and_checks": ["Plane-wave PAW DFT. rev-vdW-DF2 made the structures and vibrations, from starts that learned potentials proposed, and r²SCAN+rVV10, optB88-vdW and RPBE are single points on those structures. optB88-vdW is close kin to rev-vdW-DF2, so their agreement shows little. RPBE has no dispersion, so it binds large fragments too weakly, to the slab and to each other. A star marks what is adsorbed. Energies are electronic, with no zero-point energy unless they say so. PET-MAD ran with D3 dispersion. A covered cell keeps its whole layer, and no barrier to getting through that is counted. Against 15 barriers of small molecules on Ru, Rh, Ir and NiAl, derived from measurements (three are those of functionals that match molecular beams, one of them RPBE), the mean absolute error was 0.41 eV (46% of the mean size) in rev-vdW-DF2, 0.50 (55%) in r²SCAN+rVV10, 0.35 (39%) in optB88-vdW and 0.16 (18%) in RPBE. On average rev-vdW-DF2 put the 7 from the gas 0.56 eV (77%) too low, the 5 splittings on the surface 0.29 eV (31%) too low and the 3 recombinations 0.28 eV (22%) too high. In rev-vdW-DF2, 29 differences between them of over 0.2 eV (0.87 on average) were 58% off, and 86% had the right sign. So rev-vdW-DF2 missed our pass mark (0.2 eV and 25%, with differences under 50% off and 85% right in sign). RPBE met it. Trends between faces are barely tested. No measured case had a halogen, a precursor or a large ligand, or was on Mo or a silicide. That check is of clean faces. Among spectators only two values were checked, water's binding among O on Ru and CO's barrier to burning among O on Rh (with 0.44 of a layer, against the measured 0.5), and the mean absolute error was 0.18 eV (20% of the mean size) in rev-vdW-DF2, 0.33 (37%) in r²SCAN+rVV10, 0.18 (21%) in optB88-vdW and 0.27 (30%) in RPBE. These are too few for a pass."], "members": [{"member": "none", "rev-vdW-DF2": -0.46, "r²SCAN+rVV10": -0.51, "optB88-vdW": -0.5, "RPBE": 0.37}, {"member": "CH2CHCH2*, 6 in the cell, or 3.8 a nm²", "note": "Its own record lists doubts. ", "r²SCAN+rVV10": 0.04, "optB88-vdW": -0.31, "RPBE": 0.51}, {"member": "PF3*, 6 in the cell, or 3.8 a nm²", "rev-vdW-DF2": -0.06, "r²SCAN+rVV10": -0.25, "optB88-vdW": -0.17, "RPBE": 1.44}, {"member": "Cl*, 12 in the cell, or 7.6 a nm²", "note": "Its own record lists doubts. ", "rev-vdW-DF2": 0.65, "r²SCAN+rVV10": 0.62, "optB88-vdW": 0.72, "RPBE": 2.78}, {"member": "F*, 16 in the cell, or 10.1 a nm²", "note": "Its own record lists doubts. ", "rev-vdW-DF2": 0.25, "r²SCAN+rVV10": 0.05, "optB88-vdW": 0.19, "RPBE": 1.81}, {"member": "Si*, 20 in the cell, or 12.6 a nm²", "note": "Its own record lists doubts.", "rev-vdW-DF2": -0.09, "r²SCAN+rVV10": -0.1, "optB88-vdW": -0.15, "RPBE": 0.75}]}]}